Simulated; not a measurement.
{"formula": "FeI2", "space_group": "C2/m", "property": "effective masses", "method": {"name": "r²SCAN+U+rVV10 without spin–orbit coupling or phonons, as the bare bands' conductivity masses, averaged over each edge's carriers at 300 K", "program": "The DFT code and BoltzTraP2 26.3.1", "known_error": "We have no test on magnets, whose masses depend strongly on the functional and the U."}, "notes": ["The layers lie in the ab plane.", "A carrier's mass is the harmonic mean over directions.", "The distance to the next band is the least at one k-point, among the states within 0.1 eV of the edge.", "Spin–orbit coupling on its heavy atoms can change the masses markedly.", "The moments are held in their order, which a real crystal may have lost at 300 K. Another order, even of nearly the same energy, can halve or double a heavy mass.", "These masses can depend strongly on the U, and with the same U two codes differed by a quarter in one of our tests. Real carriers in such a crystal may hop as small polarons, which are left out.", "The remaining notes are on the crystal's structure and ground state.", "In our tests on five chlorides and bromides, the gap in r²SCAN with a U was up to 1.5 eV too narrow.", "With spin–orbit coupling a gap in r²SCAN+U+rVV10 is usually too narrow, so it needn't be nearer the real one than the gap without.", "r²SCAN+U+rVV10 can choose the wrong magnetic order, or give one to a crystal that really has none.", "With a U, an order of the d orbitals can distort a crystal far more than it really does."], "caution": "Some of these results are doubtful; see the notes after them.", "values": {"electron_mass_mₑ": 2.2, "electron_masses_by_direction_mₑ": {"at 3° from a": 1.5, "along b": 1.8, "at 3° from the normal to the ab plane": 7.7}, "electron_mass_within_layers_mₑ": 1.6, "electron_density_of_states_mass_mₑ": 4.3, "effective_density_of_conduction_states_at_300_K_per_cm3": 2.3e+20, "distance_to_the_next_conduction_band_of_its_spin_eV": 0.27, "hole_mass_mₑ": 1.1, "hole_masses_by_direction_mₑ": {"along b": 0.55, "at 14° from a": 1.5, "at 14° from the normal to the ab plane": 4.0}, "hole_mass_within_layers_mₑ": 0.81, "hole_density_of_states_mass_mₑ": 3.1, "effective_density_of_valence_states_at_300_K_per_cm3": 1.4e+20, "distance_to_the_next_valence_band_of_its_spin_eV": 0.05}, "structure": {"cell": {"a": 6.956, "b": 4.119, "c": 6.773, "beta": 90.5}, "sites": [["Fe", "2a", 0, 0, 0], ["I", "4i", 0.3326, 0, 0.2397]], "relaxed_in": "r²SCAN+U+rVV10 (U = 2.5 eV on Fe)", "starting_structure": "a calculated one from the Materials Project"}, "ground_state": {"method": "r²SCAN+U+rVV10", "program": "dft", "energy_above_hull_meV_per_atom": 0, "magnetic_order": "antiferromagnetic"}, "notes_on_the_results": {"notes": ["HSE06 puts a band edge in another valley, so the masses may differ from these.", "The magnetic cell is twice as large as the crystal's primitive cell. That folds the bands, so the next band can be the same one, brought from another wavevector.", "The remaining notes are on the crystal's structure and ground state.", "The crystal's relaxation began in space group P-3m1 with 3 atoms in the primitive cell, and didn't keep that symmetry.", "An estimate puts this formula's other structure higher. It rests on a stored DFT result in the DFT code's r²SCAN+U, shifted by a fit to the scale of the DFT code's r²SCAN+U+rVV10. Only the shift depends on a structure that a learned potential relaxed.", "In rougher runs, whose k-points may differ, another magnetic order has nearly the lowest one's energy, and a gap in r²SCAN+U+rVV10 that is about 0.4 eV narrower."]}, "run_times": {"this_property": ["r²SCAN+U+rVV10 single point with band energies, 6 runs (6 atoms, 192 k-points, spin-polarised): from 12 s (bands at 1 k-point) to 49 s (bands at 320 k-points) on 16 vCPUs (AMD EPYC), summing to 2.8 min.", "BoltzTraP2, band interpolation and Boltzmann transport (6 atoms, 16 bands, 675 irreducible k-points): 20 s on 4 vCPUs (Intel Xeon).", "Together these used 45 vCPU-minutes."]}}